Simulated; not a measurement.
{"formula": "ReOF3", "space_group": "P4_2/mnm", "property": "electric field gradients and quadrupole couplings", "method": {"name": "r²SCAN+rVV10", "program": "dft", "known_error": "In our tests on 74 crystals, 83 quadrupole couplings of various elements lay typically 10% from the measured ones, and within 25% four times in five, though small ones can be far off."}, "notes": ["The gradients are for atoms at rest. Vzz is the tensor's principal value of largest size. A coupling is the size of eQVzz/h, for the isotope's tabulated quadrupole moment Q (Stone, IAEA, INDC(NDS)-0833, 2021). A site's number counts its element's sites in the structure's order. The gradients are calculated with harder PAW data than usual, which can change the gradients at elements other than Re by about a tenth.", "Spin–orbit coupling is left out, which can move the gradients at and beside Re. In our tests it moved some heavy elements' by next to nothing, and Bi's in Bi₂Se₃ by over half."], "caution": "Some of these results are doubtful; see the notes after them.", "structure": {"cell": {"a": 8.145, "c": 3.698}, "sites": [["Re", "4f", 0.1116, 0.1116, 0], ["O", "4g", 0.389, 0.611, 0], ["F", "4g", 0.1389, 0.8611, 0], ["F", "8i", 0.1045, 0.3383, 0]], "relaxed_in": "r²SCAN+rVV10", "starting_structure": "a guess, made by putting other elements into another crystal's structure, and relaxing or resizing it with learned potentials"}, "values": {"sites": {"Re": {"Vzz_1e21_V_per_m2": -31.7, "asymmetry": 0.31, "Vzz_axis": "along c (towards a neighbouring O)", "isotope": "187Re", "quadrupole_coupling_size_MHz": 1489, "highest_NQR_line_MHz": 438}, "O": {"Vzz_1e21_V_per_m2": 1.91, "asymmetry": 0.29, "isotope": "17O", "quadrupole_coupling_size_MHz": 1.18, "highest_NQR_line_MHz": 0.349}, "F1": {"Vzz_1e21_V_per_m2": -10.5, "asymmetry": 0.24}, "F2": {"Vzz_1e21_V_per_m2": 13.7, "asymmetry": 0.06}}}, "ground_state": {"method": "r²SCAN+rVV10", "program": "dft", "energy_above_hull_meV_per_atom": 25, "magnetic_order": "none"}, "notes_on_the_results": {"notes": ["By Löwdin's projections, Re's d orbitals hold 4.68 electrons, and dxy + dx²−y² − (dxz + dyz)/2 − dz² is +0.07, with z along the axis of Vzz. These counts move charge from anions to cations, so they compare only between sites with like neighbours, and to about 0.03 electron. A positive imbalance makes Vzz more positive, but uneven p orbitals, which aren't counted, often outweigh it.", "At O, F1 and F2, a coarser mesh of k-points may change the gradient by up to a quarter, or by 0.04 × 10²¹ V/m² where it is small.", "The remaining notes are on the crystal's structure and ground state.", "In our runs, under 1% of the halogen-rich crystals that began from a measured structure were metals without moments. So the real crystal may distort, split its valences or take moments, and have a gap, though HSE06 seldom opened one in such a metal's own structure.", "Spin–orbit coupling takes the ground state's density of states at the Fermi level from 0.25 to 0.19 per eV per atom."]}, "run_times": {"this_property": ["r²SCAN+rVV10 single point with electric field gradients, 2 runs (20 atoms, 800 eV cutoff): 45 s (350 k-points) and 64 s (792 k-points) on 16 vCPUs (Intel Xeon).", "r²SCAN+rVV10 single point (20 atoms, 350 k-points): 27 s on 16 vCPUs (Intel Xeon).", "Together these used 36 vCPU-minutes."]}}